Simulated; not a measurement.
{"formula": "MoFe2Pt5", "space_group": "Pbam", "property": "relaxed structure and formation energy", "method": {"name": "r²SCAN", "program": "our DFT code", "known_error": "On magnetic metals in our tests, it missed measured formation enthalpies by 0.08 eV per atom and volumes by 2% on average. Its competing phases and elements may have used any of our builds. Put on one zero, their energies agreed within 0.13 meV per atom in nine of ten, but about one magnetic run in fifty ended in another state."}, "notes": ["A learned potential took the relaxation's first steps, and DFT finished it. No distortion of lower symmetry was looked for, except any that an order of spins or orbitals brings, so the crystal may be unstable against one.", "The values with spin–orbit coupling rest on a further run, with no atom moved and the spins started along c. All the others leave it out. In our tests on six compounds, our DFT code and VASP differed by 0.01 eV per atom on average in the coupling's effect on the formation energy.", "The hull is built from a list of measured and predicted phases of these elements, in the same method. Most of those were relaxed by a learned potential and then loosely by DFT, which in a few left the potential's cell as it was.", "In our tests the cohesive energies of 22 transition metals missed by 0.4 eV per atom on average, and a compound carries its elements' errors in proportion.", "The states at the Fermi level are averaged over about 0.1 eV.", "A label such as Pt1 counts that element's sites, in the structure's order.", "The formation energy is relative to bcc Mo, ferromagnetic bcc Fe and fcc Pt.", "Our list of phases has no other structure of this formula, so none was compared.", "r²SCAN puts the magnetic metals Cr, Fe and Co too low in energy beside many of their compounds, so one that has been made can seem unstable, most of all where that element is among its competing phases. In our tests, the formation energies of CoSb, Co₂P, Zr₂Co, HfCo₂, FeGe, FeSi and Cr₃Si lay about 0.1 to 0.2 eV per atom above measured ones, but those of Pt's alloys with Cr or Fe (CrPt₃, FePt, FePt₃ and Fe₃Pt) lay about as far below.", "r²SCAN can give a metal moments that are too large, or that the real one lacks, and can choose the wrong order."], "caution": "Some of these results are doubtful; see the notes after them.", "structure": {"cell": {"a": 5.481, "b": 11.049, "c": 3.87}, "sites": [["Mo", "2a", 0, 0, 0], ["Fe", "4h", 0.2539, 0.1261, 0.5], ["Pt", "2c", 0, 0.5, 0], ["Pt", "4g", 0.002, 0.2449, 0], ["Pt", "4h", 0.2424, 0.881, 0.5]], "relaxed_in": "r²SCAN", "before_relaxation": {"source": "a calculated one from the Alexandria database", "space_group": "Pbam", "cell": {"a": 5.509, "b": 11.134, "c": 3.884}, "sites": [["Mo", "2a", 0, 0, 0], ["Fe", "4h", 0.2482, 0.1244, 0.5], ["Pt", "2c", 0, 0.5, 0], ["Pt", "4g", 0.0013, 0.2444, 0], ["Pt", "4h", 0.2462, 0.8806, 0.5]]}}, "values": {"formation_energy_eV_per_atom": -0.279, "energy_above_hull_meV_per_atom": 68, "cohesive_energy_eV_per_atom": 5.7, "band_gap_eV": 0.0, "states_at_fermi_level_per_eV_per_atom": 0.63, "unenhanced_sommerfeld_coefficient_mJ_per_K2_per_mol_of_atoms": 1.49, "density_g_per_cm3": 16.77, "volume_Å3_per_atom": 14.65, "magnetic_order": "antiferromagnetic", "kind_of_order_is_decided_in_this_method": true, "net_moment_μB_per_formula_unit": 0.0, "formation_energy_with_spin_orbit_eV_per_atom": -0.264, "band_gap_with_spin_orbit_eV": 0.0, "states_at_fermi_level_with_spin_orbit_per_eV_per_atom": 0.62, "dimensions_of_bonding": 3, "is_polar": false, "nearest_neighbours_Å": {"Mo–Pt": 2.69, "Fe–Pt": 2.71, "Pt–Pt": 2.73}, "neighbours": {"Mo": "8 Pt (4 at 2.69, 2 at 2.71 and 2 at 2.74 Å) and 4 Fe at 2.76 Å [cuboctahedron]", "Fe": "10 Pt at 2.71 to 2.82 Å and 2 Mo at 2.76 Å [cuboctahedron]", "Pt1": "6 Pt (4 at 2.73 and 2 at 2.82 Å), 4 Fe at 2.74 Å and 2 Mo at 2.74 Å [cuboctahedron]", "Pt2": "1 Mo at 2.71 Å, 4 Fe (2 at 2.72 and 2 at 2.76 Å) and 7 Pt (2 at 2.73, 2 at 2.74 and 3 at 2.82 Å) [cuboctahedron]", "Pt3": "2 Mo at 2.69 Å, 4 Fe at 2.71 to 2.82 Å and 6 Pt (4 at 2.73 and 2 at 2.82 Å) [cuboctahedron]"}, "shortest_distances_of_other_pairs_Å": {"Mo–Mo": 3.87, "Fe–Fe": 3.87}, "lowest_mixture_of_other_formulas": [{"formula": "FePt", "space_group": "P4/mmm", "share_of_atoms": 0.375, "formation_energy_eV_per_atom": -0.341, "structure_is_from": "the Materials Project"}, {"formula": "MoPt2", "space_group": "Immm", "share_of_atoms": 0.375, "formation_energy_eV_per_atom": -0.387, "structure_is_from": "the Materials Project"}, {"formula": "FePt3", "space_group": "Pm-3m", "share_of_atoms": 0.25, "formation_energy_eV_per_atom": -0.297, "structure_is_from": "the Materials Project"}], "energy_above_that_mixture_meV_per_atom": 68}, "notes_on_the_results": {"notes": ["In its magnetic order, a distortion shifts atoms by up to 0.02 Å, which is averaged out in the structure that is given."]}, "run_times": {"relaxation_and_ground_state": ["The learned potential PET-OMat, first guess at the structure, which DFT may not use (16 atoms): 13 s on 4 vCPUs (AMD EPYC).", "Our DFT code, r²SCAN single point (16 atoms, 40 k-points, spin-polarised): 86 s on 4 vCPUs (Intel Xeon).", "Our DFT code, r²SCAN single point (16 atoms, 180 k-points, spin-polarised, light settings): 50 s on 16 vCPUs (Intel Xeon).", "Our DFT code, r²SCAN relaxation, 3 runs (spin-polarised): from 34 s (16 atoms, 180 k-points, 6 steps) to 2.0 min (32 atoms, 80 k-points, 5 steps) on 16 vCPUs (Intel Xeon), summing to 3.4 min.", "Our DFT code, r²SCAN single point (16 atoms, 180 k-points, light settings): 30 s on 4 vCPUs (Intel Xeon).", "Our DFT code, r²SCAN single point, 19 runs (spin-polarised): from 20 s (16 atoms, 180 k-points, light settings) to 1.9 min (32 atoms, 192 k-points) on 16 vCPUs (Intel Xeon), summing to 17 min.", "Our DFT code, r²SCAN single point with band energies (32 atoms, 192 k-points, bands at 152 k-points, spin-polarised): 4.5 min on 16 vCPUs (Intel Xeon).", "Our DFT code, r²SCAN single point with density of states (32 atoms, 48 k-points, 384-point k-mesh for the density of states, spin-polarised): 85 s on 16 vCPUs (Intel Xeon).", "Our DFT code, r²SCAN+SOC single point with density of states (32 atoms, 48 k-points, 384-point k-mesh for the density of states): 10 min on 16 vCPUs (Intel Xeon).", "Together these used 10 vCPU-hours."]}}